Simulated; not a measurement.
{"formula": "KAgThS3", "space_group": "Cmcm", "property": "Bader charges", "method": {"name": "r²SCAN+rVV10, with Bader's analysis of the density", "program": "our DFT code", "known_error": "In our tests on over 100 crystals, our DFT code's and VASP's mean charges of an element differed by 0.01 e in the median, and by about 0.3 e at most, in perchlorates, where our DFT code's match a calculation with all the electrons."}, "notes": ["A Bader charge is not an oxidation state: in a salt it's usually smaller, and in an alloy it also counts how the atoms share the space.", "Our own script averages the atoms' charges, and gives any maximum of the density on a bond between two like atoms of a non-metal or metalloid to those atoms.", "The values leave out spin–orbit coupling.", "The remaining notes are on the crystal's structure and ground state.", "r²SCAN+rVV10 puts Cu's and Ag's filled d levels too high, so such a compound's gap is typically 0.6 to 1.1 eV too narrow, and can close."], "structure": {"cell": {"a": 4.183, "b": 13.744, "c": 10.691}, "sites": [["K", "4c", 0, 0.2579, 0.25], ["Ag", "4c", 0, 0.5414, 0.25], ["Th", "4a", 0, 0, 0], ["S", "4c", 0, 0.9321, 0.25], ["S", "8f", 0, 0.3689, 0.5476]], "relaxed_in": "r²SCAN+rVV10", "starting_structure": "a calculated one from the Open Quantum Materials Database"}, "values": {"mean_charges_e": {"K": 0.84, "Ag": 0.24, "Th": 2.33, "S": -1.14}, "mean_basin_volumes_Å3": {"K": 21.3, "Ag": 19.9, "Th": 20.6, "S": 30.6}}, "ground_state": {"method": "r²SCAN+rVV10", "program": "our DFT code", "energy_above_hull_meV_per_atom": 0, "magnetic_order": "none"}, "run_times": {"this_property": ["Our DFT code, r²SCAN+rVV10 single point with Bader charges (12 atoms, 144 k-points): 44 s on 4 vCPUs (Intel Xeon)."]}}